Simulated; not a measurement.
{"material": "amorphous Ti₀.₈Si₀.₂O₁.₇₁N₀.₁₉ on GaN", "family": "amorphous insulators on GaN and silicon carbide", "design": {"channel": "GaN", "host": "Ti", "guest": "Si", "share": 0.2, "nitrogen": 0.1}, "what": "one periodic stack of amorphous Ti₀.₈Si₀.₂O₁.₇₁N₀.₁₉ and GaN(0001), with two interfaces", "formula": "Ga120Ti31H18N128O75Si8", "method": "Quenched from the melt with the learned potential PET-MAD, and partly relaxed in r²SCAN with the channel's inner planes held. The barriers use this stack's line-up, HSE06 edges for the channel, and dielectric-dependent PBE0 edges for the vibrating glass. The channel is two mirrored halves, whose backs are capped with hydrogen and face each other across a gap.", "check_against_measurements": {"summary": "Barriers for holes were compared with 18 photoemission values from three groups, mostly of simple oxides on GaN. A change of insulator within one group's values was 0.63 eV off, against 1.03 eV for predicting no change, but among the metal oxides alone it was hardly better than predicting no change. Barriers for electrons failed the same check (1.6 eV off, no better than no change), and oxynitrides, the interface's own dipole and the other properties are unchecked.", "properties": {"barrier for holes": {"bar": "missed, with an error in a change of 0.63 eV, where 0.5 was allowed and predicting no change gives 1.03", "least_change_taken_as_resolved": "0.65 eV"}}, "failed": {"barrier for electrons": "an error in a change of 1.63 eV, against a bar of 0.50 and 1.60 for predicting no change"}}, "caveats": ["The hybrid's gaps of these glasses can miss those of real films by about 2 eV either way. Silica's is 9.9 eV against a measured 8.9 (Afanas'ev and Stesmans, 2000), and MgO's barriers on GaN are 2.3 eV for holes and 0.1 for electrons, against a measured 1.2 and 2.8 (Supardan and colleagues, 2019)."], "caution": "Some of these results are doubtful; see the notes after them.", "against_photoemission": "This very pair wasn't compared. In the check's TiO₂ on GaN, the insulator's conduction edge over the channel's valence edge is 0.53 eV above one group's measured value, and the barrier for holes is 0.34 eV above one group's measured value. Nitrogen moves the valence edge, and this design may miss by another amount.", "quench_ps": 14.1, "barriers_ev": {"electrons": 0.629, "holes": 0.882}, "r2scan_gap_at_one_k_point_ev": 2.018, "largest_force_left_ev_angstrom": 0.07, "structure_from_learned_potential": {"lattice_angstrom": [[9.567, 5.524, 0.0], [-9.567, 5.524, 0.0], [0.0, 0.0, 46.006]], "sites_fractional": [["Ga", 0.0012, 0.5024, 0.6099], ["Ga", 0.1616, 0.8368, 0.6101], ["Ga", 0.0039, 0.0079, 0.6125], ["Ga", 0.1671, 0.3394, 0.6087], ["Ga", 0.3326, 0.6731, 0.609], ["Ga", 0.3363, 0.1716, 0.6112], ["Ga", 0.4992, 0.5027, 0.6084], ["Ga", 0.6663, 0.8392, 0.6087], ["Ga", 0.5013, 0.0052, 0.6116], ["Ga", 0.6651, 0.3366, 0.6092], ["Ga", 0.8322, 0.6715, 0.6083], ["Ga", 0.8327, 0.1723, 0.6104], ["N", 0.164, 0.672, 0.5959], ["N", 0.3323, 0.0025, 0.5969], ["N", 0.1692, 0.1711, 0.5969], ["N", 0.3334, 0.5054, 0.5957], ["N", 0.4998, 0.8399, 0.5956], ["N", 0.4987, 0.3351, 0.5951], ["N", 0.6647, 0.6709, 0.5955], ["N", 0.8381, 0.0068, 0.597], ["N", 0.6659, 0.1699, 0.5955], ["N", 0.8337, 0.5036, 0.5965], ["N", 0.999, 0.841, 0.5957], ["N", 0.9995, 0.3354, 0.5953], ["Ga", 0.1661, 0.6676, 0.5536], ["Ga", 0.3337, 0.0005, 0.5542], ["Ga", 0.167, 0.1665, 0.5541], ["Ga", 0.3333, 0.5006, 0.5533], ["Ga", 0.4999, 0.8348, 0.5535], ["Ga", 0.4995, 0.3326, 0.5532], ["Ga", 0.6663, 0.6673, 0.5531], ["Ga", 0.8351, 0.0016, 0.5541], ["Ga", 0.6663, 0.1665, 0.5536], ["Ga", 0.8335, 0.5, 0.5536], ["Ga", 0.0006, 0.8352, 0.5535], ["Ga", 0.9995, 0.3332, 0.5533], ["N", 0.0, 0.5, 0.5395], ["N", 0.1667, 0.8333, 0.5395], ["N", 0.0, 0.0, 0.5395], ["N", 0.1667, 0.3333, 0.5395], ["N", 0.3333, 0.6667, 0.5395], ["N", 0.3333, 0.1667, 0.5395], ["N", 0.5, 0.5, 0.5395], ["N", 0.6667, 0.8333, 0.5395], ["N", 0.5, 0.0, 0.5395], ["N", 0.6667, 0.3333, 0.5395], ["N", 0.8333, 0.6667, 0.5395], ["N", 0.8333, 0.1667, 0.5395], ["Ga", 0.0, 0.5, 0.497], ["Ga", 0.1667, 0.8333, 0.497], ["Ga", 0.0, 0.0, 0.497], ["Ga", 0.1667, 0.3333, 0.497], ["Ga", 0.3333, 0.6667, 0.497], ["Ga", 0.3333, 0.1667, 0.497], ["Ga", 0.5, 0.5, 0.497], ["Ga", 0.6667, 0.8333, 0.497], ["Ga", 0.5, 0.0, 0.497], ["Ga", 0.6667, 0.3333, 0.497], ["Ga", 0.8333, 0.6667, 0.497], ["Ga", 0.8333, 0.1667, 0.497], ["N", 0.1667, 0.6667, 0.4831], ["N", 0.3333, 1.0, 0.4831], ["N", 0.1667, 0.1667, 0.4831], ["N", 0.3333, 0.5, 0.4831], ["N", 0.5, 0.8333, 0.4831], ["N", 0.5, 0.3333, 0.4831], ["N", 0.6667, 0.6667, 0.4831], ["N", 0.8333, 1.0, 0.4831], ["N", 0.6667, 0.1667, 0.4831], ["N", 0.8333, 0.5, 0.4831], ["N", 0.0, 0.8333, 0.4831], ["N", 1.0, 0.3333, 0.4831], ["Ga", 0.1667, 0.6667, 0.4405], ["Ga", 0.3333, 1.0, 0.4405], ["Ga", 0.1667, 0.1667, 0.4405], ["Ga", 0.3333, 0.5, 0.4405], ["Ga", 0.5, 0.8333, 0.4405], ["Ga", 0.5, 0.3333, 0.4405], ["Ga", 0.6667, 0.6667, 0.4405], ["Ga", 0.8333, 1.0, 0.4405], ["Ga", 0.6667, 0.1667, 0.4405], ["Ga", 0.8333, 0.5, 0.4405], ["Ga", 0.0, 0.8333, 0.4405], ["Ga", 1.0, 0.3333, 0.4405], ["N", 0.0, 0.5, 0.4266], ["N", 0.1667, 0.8333, 0.4266], ["N", 0.0, 0.0, 0.4266], ["N", 0.1667, 0.3333, 0.4266], ["N", 0.3333, 0.6667, 0.4266], ["N", 0.3333, 0.1667, 0.4266], ["N", 0.5, 0.5, 0.4266], ["N", 0.6667, 0.8333, 0.4266], ["N", 0.5, 0.0, 0.4266], ["N", 0.6667, 0.3333, 0.4266], ["N", 0.8333, 0.6667, 0.4266], ["N", 0.8333, 0.1667, 0.4266], ["Ga", 0.0, 0.5, 0.3841], ["Ga", 0.1667, 0.8333, 0.3841], ["Ga", 0.0, 0.0, 0.3841], ["Ga", 0.1667, 0.3333, 0.3841], ["Ga", 0.3333, 0.6667, 0.3841], ["Ga", 0.3333, 0.1667, 0.3841], ["Ga", 0.5, 0.5, 0.3841], ["Ga", 0.6667, 0.8333, 0.3841], ["Ga", 0.5, 0.0, 0.3841], ["Ga", 0.6667, 0.3333, 0.3841], ["Ga", 0.8333, 0.6667, 0.3841], ["Ga", 0.8333, 0.1667, 0.3841], ["N", 0.1667, 0.6667, 0.3701], ["N", 0.3333, 1.0, 0.3701], ["N", 0.1667, 0.1667, 0.3701], ["N", 0.3333, 0.5, 0.3701], ["N", 0.5, 0.8333, 0.3701], ["N", 0.5, 0.3333, 0.3701], ["N", 0.6667, 0.6667, 0.3701], ["N", 0.8333, 1.0, 0.3701], ["N", 0.6667, 0.1667, 0.3701], ["N", 0.8333, 0.5, 0.3701], ["N", 0.0, 0.8333, 0.3701], ["N", 1.0, 0.3333, 0.3701], ["H", 0.3333, 1.0, 0.348], ["H", 0.1667, 0.1667, 0.348], ["H", 0.3333, 0.5, 0.348], ["H", 0.5, 0.8333, 0.348], ["H", 0.6667, 0.6667, 0.348], ["H", 0.6667, 0.1667, 0.348], ["H", 0.8333, 0.5, 0.348], ["H", 0.0, 0.8333, 0.348], ["H", 1.0, 0.3333, 0.348], ["Ga", 0.9984, 0.4991, 0.0002], ["Ga", 0.1686, 0.8351, 0.9983], ["Ga", 0.9987, 0.9975, 0.0021], ["Ga", 0.1616, 0.3303, 0.0014], ["Ga", 0.3315, 0.6674, 0.0024], ["Ga", 0.3312, 0.1683, 0.9993], ["Ga", 0.4944, 0.499, 0.9993], ["Ga", 0.6658, 0.8319, 0.9994], ["Ga", 0.5002, 0.0023, 0.9986], ["Ga", 0.6636, 0.3321, 0.0024], ["Ga", 0.8317, 0.6661, 0.0002], ["Ga", 0.8276, 0.1631, 0.0007], ["N", 0.1629, 0.6653, 0.0138], ["N", 0.3333, 0.003, 0.0132], ["N", 0.1638, 0.1654, 0.0144], ["N", 0.3282, 0.4981, 0.0146], ["N", 0.5008, 0.8342, 0.014], ["N", 0.4976, 0.3352, 0.0139], ["N", 0.6639, 0.6639, 0.0133], ["N", 0.8312, 0.9978, 0.0144], ["N", 0.663, 0.1662, 0.0148], ["N", 0.834, 0.5011, 0.0141], ["N", 0.0005, 0.8292, 0.0141], ["N", 0.9947, 0.3318, 0.0138], ["Ga", 0.1659, 0.6669, 0.0564], ["Ga", 0.3337, 0.0006, 0.0557], ["Ga", 0.1668, 0.1664, 0.0567], ["Ga", 0.333, 0.4998, 0.0568], ["Ga", 0.501, 0.8343, 0.0563], ["Ga", 0.4992, 0.3336, 0.0564], ["Ga", 0.6662, 0.6664, 0.0561], ["Ga", 0.8328, 0.9995, 0.0566], ["Ga", 0.6658, 0.1659, 0.0567], ["Ga", 0.834, 0.5007, 0.0566], ["Ga", 0.0006, 0.8323, 0.0564], ["Ga", 0.9991, 0.3331, 0.0565], ["N", 0.0, 0.5, 0.0704], ["N", 0.1667, 0.8333, 0.0704], ["N", 0.0, 0.0, 0.0704], ["N", 0.1667, 0.3333, 0.0704], ["N", 0.3333, 0.6667, 0.0704], ["N", 0.3333, 0.1667, 0.0704], ["N", 0.5, 0.5, 0.0704], ["N", 0.6667, 0.8333, 0.0704], ["N", 0.5, 0.0, 0.0704], ["N", 0.6667, 0.3333, 0.0704], ["N", 0.8333, 0.6667, 0.0704], ["N", 0.8333, 0.1667, 0.0704], ["Ga", 0.0, 0.5, 0.1129], ["Ga", 0.1667, 0.8333, 0.1129], ["Ga", 0.0, 0.0, 0.1129], ["Ga", 0.1667, 0.3333, 0.1129], ["Ga", 0.3333, 0.6667, 0.1129], ["Ga", 0.3333, 0.1667, 0.1129], ["Ga", 0.5, 0.5, 0.1129], ["Ga", 0.6667, 0.8333, 0.1129], ["Ga", 0.5, 0.0, 0.1129], ["Ga", 0.6667, 0.3333, 0.1129], ["Ga", 0.8333, 0.6667, 0.1129], ["Ga", 0.8333, 0.1667, 0.1129], ["N", 0.1667, 0.6667, 0.1268], ["N", 0.3333, 1.0, 0.1268], ["N", 0.1667, 0.1667, 0.1268], ["N", 0.3333, 0.5, 0.1268], ["N", 0.5, 0.8333, 0.1268], ["N", 0.5, 0.3333, 0.1268], ["N", 0.6667, 0.6667, 0.1268], ["N", 0.8333, 1.0, 0.1268], ["N", 0.6667, 0.1667, 0.1268], ["N", 0.8333, 0.5, 0.1268], ["N", 0.0, 0.8333, 0.1268], ["N", 1.0, 0.3333, 0.1268], ["Ga", 0.1667, 0.6667, 0.1694], ["Ga", 0.3333, 1.0, 0.1694], ["Ga", 0.1667, 0.1667, 0.1694], ["Ga", 0.3333, 0.5, 0.1694], ["Ga", 0.5, 0.8333, 0.1694], ["Ga", 0.5, 0.3333, 0.1694], ["Ga", 0.6667, 0.6667, 0.1694], ["Ga", 0.8333, 1.0, 0.1694], ["Ga", 0.6667, 0.1667, 0.1694], ["Ga", 0.8333, 0.5, 0.1694], ["Ga", 0.0, 0.8333, 0.1694], ["Ga", 1.0, 0.3333, 0.1694], ["N", 0.0, 0.5, 0.1833], ["N", 0.1667, 0.8333, 0.1833], ["N", 0.0, 0.0, 0.1833], ["N", 0.1667, 0.3333, 0.1833], ["N", 0.3333, 0.6667, 0.1833], ["N", 0.3333, 0.1667, 0.1833], ["N", 0.5, 0.5, 0.1833], ["N", 0.6667, 0.8333, 0.1833], ["N", 0.5, 0.0, 0.1833], ["N", 0.6667, 0.3333, 0.1833], ["N", 0.8333, 0.6667, 0.1833], ["N", 0.8333, 0.1667, 0.1833], ["Ga", 0.0, 0.5, 0.2258], ["Ga", 0.1667, 0.8333, 0.2258], ["Ga", 0.0, 0.0, 0.2258], ["Ga", 0.1667, 0.3333, 0.2258], ["Ga", 0.3333, 0.6667, 0.2258], ["Ga", 0.3333, 0.1667, 0.2258], ["Ga", 0.5, 0.5, 0.2258], ["Ga", 0.6667, 0.8333, 0.2258], ["Ga", 0.5, 0.0, 0.2258], ["Ga", 0.6667, 0.3333, 0.2258], ["Ga", 0.8333, 0.6667, 0.2258], ["Ga", 0.8333, 0.1667, 0.2258], ["N", 0.1667, 0.6667, 0.2397], ["N", 0.3333, 1.0, 0.2397], ["N", 0.1667, 0.1667, 0.2397], ["N", 0.3333, 0.5, 0.2397], ["N", 0.5, 0.8333, 0.2397], ["N", 0.5, 0.3333, 0.2397], ["N", 0.6667, 0.6667, 0.2397], ["N", 0.8333, 1.0, 0.2397], ["N", 0.6667, 0.1667, 0.2397], ["N", 0.8333, 0.5, 0.2397], ["N", 0.0, 0.8333, 0.2397], ["N", 1.0, 0.3333, 0.2397], ["H", 0.3333, 1.0, 0.2619], ["H", 0.1667, 0.1667, 0.2619], ["H", 0.3333, 0.5, 0.2619], ["H", 0.5, 0.8333, 0.2619], ["H", 0.6667, 0.6667, 0.2619], ["H", 0.6667, 0.1667, 0.2619], ["H", 0.8333, 0.5, 0.2619], ["H", 0.0, 0.8333, 0.2619], ["H", 1.0, 0.3333, 0.2619], ["Ti", 0.6784, 0.0146, 0.9363], ["N", 0.5013, 0.0367, 0.6528], ["O", 0.6192, 0.2682, 0.7019], ["Ti", 0.3128, 0.8998, 0.7304], ["Ti", 0.2604, 0.5658, 0.7532], ["Ti", 0.7684, 0.9694, 0.8364], ["O", 0.9255, 0.8182, 0.9063], ["O", 0.7862, 0.8179, 0.6956], ["O", 0.1245, 0.309, 0.773], ["O", 0.7241, 0.7166, 0.7546], ["Ti", 0.5837, 0.7119, 0.7798], ["N", 0.5097, 0.9902, 0.9578], ["O", 0.4632, 0.3853, 0.9119], ["O", 0.7969, 0.5078, 0.7341], ["O", 0.9466, 0.0769, 0.8042], ["O", 0.1598, 0.9287, 0.8618], ["O", 0.2704, 0.4953, 0.9187], ["Ti", 0.5505, 0.3322, 0.8832], ["O", 0.0269, 0.0248, 0.6551], ["N", 0.9327, 0.0291, 0.8637], ["Ti", 0.9515, 0.8284, 0.6723], ["Ti", 0.3981, 0.208, 0.785], ["O", 0.3375, 0.1733, 0.6527], ["Ti", 0.8085, 0.2998, 0.8862], ["O", 0.6449, 0.2331, 0.8605], ["O", 0.291, 0.0263, 0.7048], ["Si", 0.3188, 0.9984, 0.8728], ["Ti", 0.8138, 0.6794, 0.8115], ["O", 0.4315, 0.5576, 0.8384], ["N", 0.5879, 0.503, 0.706], ["Ti", 0.5185, 0.3699, 0.6729], ["O", 0.817, 0.1957, 0.6499], ["O", 0.0653, 0.4822, 0.7514], ["Si", 0.4975, 0.468, 0.8268], ["O", 0.0215, 0.4877, 0.6488], ["Ti", 0.0407, 0.3959, 0.678], ["O", 0.2031, 0.0834, 0.7892], ["O", 0.4558, 0.5085, 0.9602], ["O", 0.1818, 0.8809, 0.7568], ["O", 0.3707, 0.3244, 0.8092], ["O", 0.3071, 0.8217, 0.6913], ["Ti", 0.6583, 0.0536, 0.741], ["Ti", 0.1352, 0.2305, 0.8051], ["O", 0.0553, 0.2348, 0.6976], ["O", 0.9886, 0.957, 0.9631], ["O", 0.3844, 0.5081, 0.7406], ["O", 0.6713, 0.0339, 0.7017], ["Si", 0.5755, 0.1209, 0.8342], ["O", 0.1148, 0.577, 0.8185], ["N", 0.72, 0.8314, 0.8052], ["O", 0.3391, 0.3085, 0.6981], ["O", 0.677, 0.8208, 0.9586], ["O", 0.6856, 0.3616, 0.9626], ["Ti", 0.3132, 0.3168, 0.9347], ["Si", 0.4358, 0.409, 0.7254], ["O", 0.3172, 0.6854, 0.8599], ["Ti", 0.8431, 0.9597, 0.7717], ["O", 0.6229, 0.8712, 0.8603], ["O", 0.8437, 0.7413, 0.8479], ["O", 0.9758, 0.8188, 0.7951], ["Ti", 0.1606, 0.2061, 0.6745], ["Ti", 0.8527, 0.8488, 0.9405], ["O", 0.3306, 0.6811, 0.9616], ["O", 0.8448, 0.7009, 0.6475], ["O", 0.4345, 0.9838, 0.8497], ["Ti", 0.8174, 0.4922, 0.9431], ["O", 0.2018, 0.5404, 0.696], ["Ti", 0.0898, 0.4151, 0.9349], ["O", 0.6964, 0.1193, 0.9041], ["Ti", 0.6534, 0.8611, 0.685], ["Si", 0.3261, 0.6874, 0.682], ["O", 0.8827, 0.3644, 0.699], ["Ti", 0.9481, 0.3126, 0.7653], ["Ti", 0.6654, 0.1793, 0.6694], ["O", 0.4797, 0.7256, 0.6946], ["O", 0.6669, 0.8676, 0.6477], ["Ti", 0.2739, 0.5655, 0.828], ["O", 0.3365, 0.9065, 0.8987], ["O", 0.7978, 0.1399, 0.9617], ["O", 0.6896, 0.0779, 0.8244], ["O", 0.6327, 0.8865, 0.7575], ["N", 0.5757, 0.4324, 0.8529], ["O", 0.1409, 0.3252, 0.961], ["O", 0.3284, 0.2075, 0.9606], ["Ti", 0.3561, 0.8575, 0.9392], ["O", 0.9507, 0.7354, 0.7035], ["O", 0.6463, 0.3301, 0.6496], ["Ti", 0.4555, 0.8336, 0.8769], ["O", 0.9044, 0.3388, 0.8008], ["O", 0.1554, 0.19, 0.9113], ["O", 0.3149, 0.7352, 0.7422], ["O", 0.4807, 0.0246, 0.7464], ["O", 0.7554, 0.4159, 0.9053], ["O", 0.9155, 0.407, 0.8556], ["Ti", 0.7644, 0.6487, 0.7207], ["Ti", 0.4287, 0.6332, 0.9366], ["N", 0.4896, 0.8003, 0.9156], ["O", 0.1568, 0.3312, 0.6493], ["O", 0.8527, 0.1134, 0.7543], ["O", 0.608, 0.5595, 0.8001], ["O", 0.4389, 0.3041, 0.7515], ["O", 0.3276, 0.6804, 0.6477], ["O", 0.7573, 0.2616, 0.748], ["O", 0.858, 0.5435, 0.814], ["O", 0.9926, 0.9699, 0.752], ["O", 0.8423, 0.9957, 0.921], ["Si", 0.9501, 0.471, 0.823], ["O", 0.3849, 0.1595, 0.8791], ["Ti", 0.9831, 0.1374, 0.8991], ["Ti", 0.9761, 0.8829, 0.8699], ["Ti", 0.3182, 0.9874, 0.6687], ["O", 0.2064, 0.8376, 0.9595], ["O", 0.8261, 0.655, 0.958], ["O", 0.9846, 0.4907, 0.9566], ["O", 0.1645, 0.3646, 0.8304], ["Si", 0.7638, 0.3611, 0.7206], ["O", 0.1484, 0.8663, 0.6504], ["Si", 0.0879, 0.9326, 0.7727], ["N", 0.9719, 0.3061, 0.9061], ["O", 0.5141, 0.1692, 0.8068], ["O", 0.5042, 0.4793, 0.6477], ["O", 0.3701, 0.6282, 0.7895]]}, "structure_after_r2scan": {"lattice_angstrom": [[9.567, 5.524, 0.0], [-9.567, 5.524, 0.0], [0.0, 0.0, 46.006]], "sites_fractional": [["Ga", 0.0026, 0.5, 0.61], ["Ga", 0.1628, 0.8343, 0.6102], ["Ga", 0.0042, 0.0047, 0.6128], ["Ga", 0.1675, 0.336, 0.6088], ["Ga", 0.3339, 0.6703, 0.6089], ["Ga", 0.3366, 0.1684, 0.6115], ["Ga", 0.4997, 0.4997, 0.6087], ["Ga", 0.6673, 0.8366, 0.6087], ["Ga", 0.5017, 0.0022, 0.6115], ["Ga", 0.6657, 0.334, 0.6093], ["Ga", 0.8331, 0.6686, 0.6085], ["Ga", 0.8335, 0.1701, 0.6101], ["N", 0.1655, 0.67, 0.596], ["N", 0.3328, 0.0003, 0.5969], ["N", 0.1696, 0.168, 0.5971], ["N", 0.334, 0.5024, 0.5958], ["N", 0.5013, 0.8376, 0.5956], ["N", 0.4992, 0.3324, 0.5953], ["N", 0.6656, 0.668, 0.5958], ["N", 0.839, 0.0046, 0.597], ["N", 0.6665, 0.1678, 0.5956], ["N", 0.8347, 0.5009, 0.5966], ["N", 0.9997, 0.8385, 0.596], ["N", 0.0007, 0.3334, 0.5952], ["Ga", 0.1663, 0.6674, 0.5536], ["Ga", 0.3337, 0.0003, 0.5542], ["Ga", 0.167, 0.1661, 0.5542], ["Ga", 0.3334, 0.5003, 0.5534], ["Ga", 0.5002, 0.8347, 0.5535], ["Ga", 0.4995, 0.3324, 0.5533], ["Ga", 0.6664, 0.6669, 0.5533], ["Ga", 0.8353, 0.0014, 0.5541], ["Ga", 0.6663, 0.1663, 0.5536], ["Ga", 0.8336, 0.4997, 0.5537], ["Ga", 0.0006, 0.835, 0.5537], ["Ga", 0.9997, 0.3331, 0.5533], ["N", 0.0, 0.5, 0.5395], ["N", 0.1667, 0.8333, 0.5395], ["N", 0.0, 0.0, 0.5395], ["N", 0.1667, 0.3333, 0.5395], ["N", 0.3333, 0.6667, 0.5395], ["N", 0.3333, 0.1667, 0.5395], ["N", 0.5, 0.5, 0.5395], ["N", 0.6667, 0.8333, 0.5395], ["N", 0.5, 0.0, 0.5395], ["N", 0.6667, 0.3333, 0.5395], ["N", 0.8333, 0.6667, 0.5395], ["N", 0.8333, 0.1667, 0.5395], ["Ga", 0.0, 0.5, 0.497], ["Ga", 0.1667, 0.8333, 0.497], ["Ga", 0.0, 0.0, 0.497], ["Ga", 0.1667, 0.3333, 0.497], ["Ga", 0.3333, 0.6667, 0.497], ["Ga", 0.3333, 0.1667, 0.497], ["Ga", 0.5, 0.5, 0.497], ["Ga", 0.6667, 0.8333, 0.497], ["Ga", 0.5, 0.0, 0.497], ["Ga", 0.6667, 0.3333, 0.497], ["Ga", 0.8333, 0.6667, 0.497], ["Ga", 0.8333, 0.1667, 0.497], ["N", 0.1667, 0.6667, 0.4831], ["N", 0.3333, 1.0, 0.4831], ["N", 0.1667, 0.1667, 0.4831], ["N", 0.3333, 0.5, 0.4831], ["N", 0.5, 0.8333, 0.4831], ["N", 0.5, 0.3333, 0.4831], ["N", 0.6667, 0.6667, 0.4831], ["N", 0.8333, 1.0, 0.4831], ["N", 0.6667, 0.1667, 0.4831], ["N", 0.8333, 0.5, 0.4831], ["N", 0.0, 0.8333, 0.4831], ["N", 1.0, 0.3333, 0.4831], ["Ga", 0.1667, 0.6667, 0.4405], ["Ga", 0.3333, 1.0, 0.4405], ["Ga", 0.1667, 0.1667, 0.4405], ["Ga", 0.3333, 0.5, 0.4405], ["Ga", 0.5, 0.8333, 0.4405], ["Ga", 0.5, 0.3333, 0.4405], ["Ga", 0.6667, 0.6667, 0.4405], ["Ga", 0.8333, 1.0, 0.4405], ["Ga", 0.6667, 0.1667, 0.4405], ["Ga", 0.8333, 0.5, 0.4405], ["Ga", 0.0, 0.8333, 0.4405], ["Ga", 1.0, 0.3333, 0.4405], ["N", 0.0, 0.5, 0.4266], ["N", 0.1667, 0.8333, 0.4266], ["N", 0.0, 0.0, 0.4266], ["N", 0.1667, 0.3333, 0.4266], ["N", 0.3333, 0.6667, 0.4266], ["N", 0.3333, 0.1667, 0.4266], ["N", 0.5, 0.5, 0.4266], ["N", 0.6667, 0.8333, 0.4266], ["N", 0.5, 0.0, 0.4266], ["N", 0.6667, 0.3333, 0.4266], ["N", 0.8333, 0.6667, 0.4266], ["N", 0.8333, 0.1667, 0.4266], ["Ga", 0.0, 0.5, 0.3841], ["Ga", 0.1667, 0.8333, 0.3841], ["Ga", 0.0, 0.0, 0.3841], ["Ga", 0.1667, 0.3333, 0.3841], ["Ga", 0.3333, 0.6667, 0.3841], ["Ga", 0.3333, 0.1667, 0.3841], ["Ga", 0.5, 0.5, 0.3841], ["Ga", 0.6667, 0.8333, 0.3841], ["Ga", 0.5, 0.0, 0.3841], ["Ga", 0.6667, 0.3333, 0.3841], ["Ga", 0.8333, 0.6667, 0.3841], ["Ga", 0.8333, 0.1667, 0.3841], ["N", 0.1667, 0.6667, 0.3701], ["N", 0.3333, 1.0, 0.3701], ["N", 0.1667, 0.1667, 0.3701], ["N", 0.3333, 0.5, 0.3701], ["N", 0.5, 0.8333, 0.3701], ["N", 0.5, 0.3333, 0.3701], ["N", 0.6667, 0.6667, 0.3701], ["N", 0.8333, 1.0, 0.3701], ["N", 0.6667, 0.1667, 0.3701], ["N", 0.8333, 0.5, 0.3701], ["N", 0.0, 0.8333, 0.3701], ["N", 1.0, 0.3333, 0.3701], ["H", 0.3333, 1.0, 0.348], ["H", 0.1667, 0.1667, 0.348], ["H", 0.3333, 0.5, 0.348], ["H", 0.5, 0.8333, 0.348], ["H", 0.6667, 0.6667, 0.348], ["H", 0.6667, 0.1667, 0.348], ["H", 0.8333, 0.5, 0.348], ["H", 0.0, 0.8333, 0.348], ["H", 1.0, 0.3333, 0.348], ["Ga", 0.0003, 0.498, 0.9997], ["Ga", 0.1707, 0.8345, 0.9979], ["Ga", 0.9999, 0.9964, 0.0016], ["Ga", 0.1629, 0.3293, 0.0011], ["Ga", 0.333, 0.6667, 0.0019], ["Ga", 0.3328, 0.1675, 0.9993], ["Ga", 0.4961, 0.4983, 0.999], ["Ga", 0.6679, 0.8308, 0.9991], ["Ga", 0.5018, 0.0009, 0.9982], ["Ga", 0.6652, 0.3314, 0.0021], ["Ga", 0.8335, 0.6648, 0.9997], ["Ga", 0.8289, 0.1618, 0.0002], ["N", 0.1646, 0.6647, 0.0135], ["N", 0.3351, 0.0021, 0.0131], ["N", 0.1651, 0.1645, 0.0142], ["N", 0.3299, 0.4976, 0.0143], ["N", 0.5024, 0.8329, 0.0138], ["N", 0.4995, 0.3348, 0.0138], ["N", 0.6658, 0.6629, 0.0132], ["N", 0.8327, 0.9968, 0.0143], ["N", 0.6648, 0.1654, 0.0145], ["N", 0.8359, 0.5001, 0.0139], ["N", 0.0021, 0.8284, 0.0138], ["N", 0.9961, 0.3309, 0.0136], ["Ga", 0.166, 0.6668, 0.0562], ["Ga", 0.3339, 0.0004, 0.0556], ["Ga", 0.1667, 0.1663, 0.0566], ["Ga", 0.3332, 0.4998, 0.0566], ["Ga", 0.5012, 0.8342, 0.0561], ["Ga", 0.4995, 0.3337, 0.0563], ["Ga", 0.6665, 0.6662, 0.0559], ["Ga", 0.8329, 0.9993, 0.0564], ["Ga", 0.6659, 0.1657, 0.0565], ["Ga", 0.8343, 0.5007, 0.0564], ["Ga", 0.0007, 0.8322, 0.0562], ["Ga", 0.9992, 0.3331, 0.0563], ["N", 0.0, 0.5, 0.0704], ["N", 0.1667, 0.8333, 0.0704], ["N", 0.0, 0.0, 0.0704], ["N", 0.1667, 0.3333, 0.0704], ["N", 0.3333, 0.6667, 0.0704], ["N", 0.3333, 0.1667, 0.0704], ["N", 0.5, 0.5, 0.0704], ["N", 0.6667, 0.8333, 0.0704], ["N", 0.5, 0.0, 0.0704], ["N", 0.6667, 0.3333, 0.0704], ["N", 0.8333, 0.6667, 0.0704], ["N", 0.8333, 0.1667, 0.0704], ["Ga", 0.0, 0.5, 0.1129], ["Ga", 0.1667, 0.8333, 0.1129], ["Ga", 0.0, 0.0, 0.1129], ["Ga", 0.1667, 0.3333, 0.1129], ["Ga", 0.3333, 0.6667, 0.1129], ["Ga", 0.3333, 0.1667, 0.1129], ["Ga", 0.5, 0.5, 0.1129], ["Ga", 0.6667, 0.8333, 0.1129], ["Ga", 0.5, 0.0, 0.1129], ["Ga", 0.6667, 0.3333, 0.1129], ["Ga", 0.8333, 0.6667, 0.1129], ["Ga", 0.8333, 0.1667, 0.1129], ["N", 0.1667, 0.6667, 0.1268], ["N", 0.3333, 1.0, 0.1268], ["N", 0.1667, 0.1667, 0.1268], ["N", 0.3333, 0.5, 0.1268], ["N", 0.5, 0.8333, 0.1268], ["N", 0.5, 0.3333, 0.1268], ["N", 0.6667, 0.6667, 0.1268], ["N", 0.8333, 1.0, 0.1268], ["N", 0.6667, 0.1667, 0.1268], ["N", 0.8333, 0.5, 0.1268], ["N", 0.0, 0.8333, 0.1268], ["N", 1.0, 0.3333, 0.1268], ["Ga", 0.1667, 0.6667, 0.1694], ["Ga", 0.3333, 1.0, 0.1694], ["Ga", 0.1667, 0.1667, 0.1694], ["Ga", 0.3333, 0.5, 0.1694], ["Ga", 0.5, 0.8333, 0.1694], ["Ga", 0.5, 0.3333, 0.1694], ["Ga", 0.6667, 0.6667, 0.1694], ["Ga", 0.8333, 1.0, 0.1694], ["Ga", 0.6667, 0.1667, 0.1694], ["Ga", 0.8333, 0.5, 0.1694], ["Ga", 0.0, 0.8333, 0.1694], ["Ga", 1.0, 0.3333, 0.1694], ["N", 0.0, 0.5, 0.1833], ["N", 0.1667, 0.8333, 0.1833], ["N", 0.0, 0.0, 0.1833], ["N", 0.1667, 0.3333, 0.1833], ["N", 0.3333, 0.6667, 0.1833], ["N", 0.3333, 0.1667, 0.1833], ["N", 0.5, 0.5, 0.1833], ["N", 0.6667, 0.8333, 0.1833], ["N", 0.5, 0.0, 0.1833], ["N", 0.6667, 0.3333, 0.1833], ["N", 0.8333, 0.6667, 0.1833], ["N", 0.8333, 0.1667, 0.1833], ["Ga", 0.0, 0.5, 0.2258], ["Ga", 0.1667, 0.8333, 0.2258], ["Ga", 0.0, 0.0, 0.2258], ["Ga", 0.1667, 0.3333, 0.2258], ["Ga", 0.3333, 0.6667, 0.2258], ["Ga", 0.3333, 0.1667, 0.2258], ["Ga", 0.5, 0.5, 0.2258], ["Ga", 0.6667, 0.8333, 0.2258], ["Ga", 0.5, 0.0, 0.2258], ["Ga", 0.6667, 0.3333, 0.2258], ["Ga", 0.8333, 0.6667, 0.2258], ["Ga", 0.8333, 0.1667, 0.2258], ["N", 0.1667, 0.6667, 0.2397], ["N", 0.3333, 1.0, 0.2397], ["N", 0.1667, 0.1667, 0.2397], ["N", 0.3333, 0.5, 0.2397], ["N", 0.5, 0.8333, 0.2397], ["N", 0.5, 0.3333, 0.2397], ["N", 0.6667, 0.6667, 0.2397], ["N", 0.8333, 1.0, 0.2397], ["N", 0.6667, 0.1667, 0.2397], ["N", 0.8333, 0.5, 0.2397], ["N", 0.0, 0.8333, 0.2397], ["N", 1.0, 0.3333, 0.2397], ["H", 0.3333, 1.0, 0.2619], ["H", 0.1667, 0.1667, 0.2619], ["H", 0.3333, 0.5, 0.2619], ["H", 0.5, 0.8333, 0.2619], ["H", 0.6667, 0.6667, 0.2619], ["H", 0.6667, 0.1667, 0.2619], ["H", 0.8333, 0.5, 0.2619], ["H", 0.0, 0.8333, 0.2619], ["H", 1.0, 0.3333, 0.2619], ["Ti", 0.6834, 0.0123, 0.9358], ["N", 0.5031, 0.0298, 0.6529], ["O", 0.6299, 0.2571, 0.7022], ["Ti", 0.3228, 0.8907, 0.731], ["Ti", 0.2691, 0.5563, 0.755], ["Ti", 0.7779, 0.9621, 0.8357], ["O", 0.9337, 0.8167, 0.9062], ["O", 0.7919, 0.8057, 0.6961], ["O", 0.1336, 0.2981, 0.7747], ["O", 0.7368, 0.705, 0.7555], ["Ti", 0.5915, 0.7041, 0.7794], ["N", 0.5131, 0.9869, 0.9576], ["O", 0.4708, 0.3739, 0.9118], ["O", 0.8026, 0.4963, 0.735], ["O", 0.9522, 0.0674, 0.8045], ["O", 0.1666, 0.9177, 0.8611], ["O", 0.2781, 0.4915, 0.9183], ["Ti", 0.5579, 0.3232, 0.8827], ["O", 0.0291, 0.0167, 0.6553], ["N", 0.9439, 0.0243, 0.8635], ["Ti", 0.9562, 0.8168, 0.6724], ["Ti", 0.4054, 0.2042, 0.7861], ["O", 0.3395, 0.1665, 0.653], ["Ti", 0.8184, 0.2972, 0.8854], ["O", 0.6545, 0.2257, 0.8597], ["O", 0.3015, 0.0189, 0.7059], ["Si", 0.3276, 0.9928, 0.8712], ["Ti", 0.8205, 0.6734, 0.8112], ["O", 0.4375, 0.5471, 0.8407], ["N", 0.5924, 0.4911, 0.706], ["Ti", 0.5175, 0.3597, 0.6723], ["O", 0.8207, 0.193, 0.6496], ["O", 0.0755, 0.4693, 0.7512], ["Si", 0.5068, 0.4625, 0.828], ["O", 0.028, 0.4852, 0.6486], ["Ti", 0.0485, 0.3921, 0.6774], ["O", 0.2109, 0.0783, 0.7905], ["O", 0.4595, 0.5042, 0.9597], ["O", 0.1971, 0.8774, 0.7586], ["O", 0.3799, 0.3191, 0.8107], ["O", 0.3124, 0.8129, 0.6917], ["Ti", 0.6718, 0.0441, 0.7401], ["Ti", 0.1397, 0.2197, 0.807], ["O", 0.0582, 0.228, 0.6977], ["O", 0.9892, 0.9545, 0.9628], ["O", 0.3922, 0.4998, 0.7412], ["O", 0.6829, 0.0263, 0.7008], ["Si", 0.5848, 0.1134, 0.8334], ["O", 0.1262, 0.5693, 0.8169], ["N", 0.7264, 0.8241, 0.8046], ["O", 0.3415, 0.3, 0.6988], ["O", 0.6803, 0.8168, 0.9586], ["O", 0.6896, 0.3558, 0.9622], ["Ti", 0.321, 0.3136, 0.9343], ["Si", 0.4408, 0.3992, 0.7258], ["O", 0.3237, 0.6806, 0.8602], ["Ti", 0.8539, 0.948, 0.7711], ["O", 0.632, 0.865, 0.86], ["O", 0.8481, 0.736, 0.8476], ["O", 0.9832, 0.8182, 0.7955], ["Ti", 0.1617, 0.1977, 0.6746], ["Ti", 0.8551, 0.8453, 0.9399], ["O", 0.3315, 0.6778, 0.961], ["O", 0.8478, 0.6885, 0.648], ["O", 0.4425, 0.9765, 0.8485], ["Ti", 0.821, 0.4872, 0.9427], ["O", 0.21, 0.5328, 0.6949], ["Ti", 0.0958, 0.4125, 0.9344], ["O", 0.7035, 0.1173, 0.9039], ["Ti", 0.6618, 0.8517, 0.6853], ["Si", 0.3342, 0.681, 0.6818], ["O", 0.8958, 0.364, 0.6994], ["Ti", 0.9582, 0.3013, 0.7656], ["Ti", 0.6683, 0.1708, 0.6692], ["O", 0.4869, 0.7179, 0.6947], ["O", 0.6754, 0.8607, 0.6479], ["Ti", 0.2825, 0.5565, 0.8292], ["O", 0.3494, 0.9087, 0.8981], ["O", 0.803, 0.1369, 0.9613], ["O", 0.6977, 0.069, 0.8235], ["O", 0.6468, 0.8744, 0.7555], ["N", 0.5919, 0.4314, 0.8535], ["O", 0.1443, 0.3229, 0.9608], ["O", 0.3322, 0.2037, 0.9607], ["Ti", 0.3596, 0.8556, 0.939], ["O", 0.9554, 0.7225, 0.7035], ["O", 0.6457, 0.3224, 0.6497], ["Ti", 0.4657, 0.8294, 0.8765], ["O", 0.9112, 0.3316, 0.8005], ["O", 0.1625, 0.1861, 0.9114], ["O", 0.3213, 0.7231, 0.7427], ["O", 0.4933, 0.0108, 0.7458], ["O", 0.7654, 0.4117, 0.905], ["O", 0.9262, 0.4079, 0.8551], ["Ti", 0.7697, 0.6354, 0.721], ["Ti", 0.4329, 0.6314, 0.9365], ["N", 0.4973, 0.7983, 0.9154], ["O", 0.1585, 0.3234, 0.6493], ["O", 0.8641, 0.1027, 0.7542], ["O", 0.614, 0.5538, 0.8011], ["O", 0.4448, 0.2954, 0.752], ["O", 0.3386, 0.6809, 0.6475], ["O", 0.7687, 0.2504, 0.7476], ["O", 0.8705, 0.5415, 0.8131], ["O", 0.0075, 0.9648, 0.7515], ["O", 0.8429, 0.9889, 0.92], ["Si", 0.9608, 0.4669, 0.822], ["O", 0.3908, 0.1559, 0.8752], ["Ti", 0.9906, 0.1314, 0.899], ["Ti", 0.9833, 0.8757, 0.8694], ["Ti", 0.3213, 0.9776, 0.6694], ["O", 0.2106, 0.8367, 0.9592], ["O", 0.8297, 0.6503, 0.9578], ["O", 0.9884, 0.4872, 0.9562], ["O", 0.1698, 0.3559, 0.832], ["Si", 0.7741, 0.3524, 0.7209], ["O", 0.1515, 0.8589, 0.6508], ["Si", 0.1, 0.9283, 0.7733], ["N", 0.9804, 0.3019, 0.9054], ["O", 0.5244, 0.1646, 0.8064], ["O", 0.5016, 0.4709, 0.648], ["O", 0.3831, 0.6198, 0.7907]]}, "definitions": "The barrier for holes is the channel's valence edge less the insulator's, and that for electrons is the insulator's conduction edge less the channel's. By our own rule, the glass's valence edge passes over one filled level for every 20 anions, which in oxides usually puts it 0.2 to 0.7 eV under the highest, and with nitrogen can put it further. Its conduction edge passes over up to as many empty levels that are spread over fewer than ten atoms.", "notes_on_the_results": {"known_limit": "Against 12 measured cases on GaN and SiC, ten of this method's conduction edges were within about 0.8 eV, as often high as low. MgO's was about 3 eV too low, and that of an oxide of Al and Ti 1.5 eV too high. So a change in the barrier for electrons between insulators was no better than predicting none. "}, "run_times": ["r²SCAN and HSE06 on the channel's crystal (4 atoms): 11 s on 16 vCPUs (Intel Xeon).", "melt, quench and vibrations of the glass with PET-MAD, 6 runs (102 atoms): 1,655 to 2,467 s each on 4 vCPUs (AMD EPYC).", "r²SCAN relaxation of the glass in the DFT code, 6 runs (102 atoms): 143 to 379 s each on 16 vCPUs (AMD EPYC, Intel Xeon).", "levels of the glass in the DFT code, once with HSE06 and twice with dielectric-dependent PBE0, 6 runs (102 atoms): 258 to 703 s each on 16 vCPUs (AMD EPYC, Intel Xeon).", "melt and quench of the insulator on the channel with PET-MAD, 10 runs (290 atoms): 901 to 2,071 s each on 16 vCPUs (AMD EPYC, Intel Xeon).", "r²SCAN relaxation of the stack in the DFT code, 10 runs (380 atoms): 364 to 764 s each on 16 vCPUs (AMD EPYC)."]}